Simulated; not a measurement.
{"material": "amorphous Ge₂₅Ga₁₃Se₆₂", "nominal_atomic_percent": {"Ga": 13.0, "Ge": 25.0, "Se": 62.0}, "how_its_cells_were_made": "A learned potential (a NEP) cooled 6 melts of about 100 atoms (starting temperature 1200 K) at 0.7 K/ps, under 0.3 GPa, and another, PET-MAD, annealed them. VASP, in r²SCAN+rVV10 without spin, then relaxed each glass's atoms and volume at 0 K. The melts were cooled under a load, which was chosen to bring six trial glasses near their measured densities. So fast a quench leaves more disorder than a real glass has, and the composition may really crystallise or unmix.", "cells": 6, "density": {"method": "The volume that VASP's r²SCAN+rVV10 gave after the learned potential's quench.", "known_error": "It was about 4% under the measured density in 32 chalcogenide glasses and films.", "g_per_cm3": 4.48}, "thermal_conductivity": {"method": "Calculated by the harmonic theory of Allen and Feldman, in r²SCAN+rVV10 without spin, by our plane-wave PAW DFT code. That relaxed each cell's atoms again at its volume, to 0.003 eV/Å, and found its force constants by perturbation theory, at 420 eV and Γ. They were interpolated to 4×4×4 wavevectors, with the long-ranged forces of the Born charges. A mode's diffusivity sums its couplings to the others by the heat flux, and we gave that sum's delta function a Gaussian's standard deviation of 0.43 to 0.45 meV, which is four spacings of the lower half of the modes. The modes have Bose–Einstein statistics, and the structure is frozen at every temperature. Anharmonicity, the long free paths of sound waves, any electrons' heat and a film's interfaces are left out.", "known_error": "It usually reads low, and it failed its check on changes. For about 35 chalcogenide glasses and films at room temperature, it gave a median of about 0.75 of the measured value, and 0.6 to 1.15 for eight in ten. Most bulk selenides read about 0.7, as did Ge₂Sb₂Te₅, the best-measured film, while one laboratory's films and two Te-rich glasses mostly read high. It followed the changes among bulk Ge–Ga–Se glasses, but among like tellurides it did worse than assuming none. Other temperatures are unchecked, and many such glasses soften or crystallise below 600 K.", "numerical_tests": "In tests on about ten chalcogenide cells, another k-point moved the value at 300 K by up to 4%, and the recommended 500 eV by about 1% at most. Leaving out the Born charges' forces lowered it by 2 to 6%. VASP's force constants, with our own sum, gave 7% more in one cell. Twice the atoms moved GeSe₂'s by −1 ± 3%.", "at_300_k_w_per_m_k": 0.183, "its_standard_error_over_the_cells": 0.001, "by_cell_at_300_k_w_per_m_k": {"1": 0.185, "2": 0.188, "3": 0.178, "4": 0.183, "5": 0.181, "6": 0.182}, "thermal_diffusivity_at_300_k_mm2_per_s": 0.132, "by_temperature_w_per_m_k": {"100 K": 0.159, "150 K": 0.172, "200 K": 0.178, "250 K": 0.181, "300 K": 0.183, "400 K": 0.185, "500 K": 0.186, "600 K": 0.186}}, "minimum_thermal_conductivity": {"method": "Cahill and Pohl's formula, for comparison, with the speeds of sound from Voigt's averages of VASP's r²SCAN+rVV10 elastic constants. For those a learned potential proposed how the ions follow a strain.", "known_error": "It reads high. For about 35 chalcogenides, the value at 300 K was a median 1.3 times the measured one, and 1.1 to 2.1 for eight in ten. Such cells' Young's moduli average about 14% under the measured ones, so the speeds are probably a little low.", "longitudinal_and_transverse_speeds_km_per_s": [2.62, 1.47], "at_300_k_w_per_m_k": 0.33, "at_high_temperature_w_per_m_k": 0.33}, "thermodynamics": {"method": "Our harmonic sums over the same r²SCAN+rVV10 modes of our DFT code, at constant volume.", "known_error": "They weren't checked against measurements. They leave out anharmonicity, expansion, the glass transition and the configurational entropy.", "heat_capacity_j_per_g_k": {"100 K": 0.22, "150 K": 0.267, "200 K": 0.29, "250 K": 0.302, "300 K": 0.309, "400 K": 0.317, "500 K": 0.321, "600 K": 0.323}, "vibrational_entropy_at_300_k_j_per_k_and_mole_of_atoms": 38.8, "zero_point_energy_mev_per_atom": 28.3}, "vibrations": {"method": "Our sums over the same harmonic r²SCAN+rVV10 modes and Allen–Feldman diffusivities of our DFT code, with the cells pooled. A participation ratio is 1 where all atoms share a mode's energy equally.", "known_error": "They weren't checked against measurements. In four cells of various glasses, VASP's wavenumbers agreed within about 5 cm⁻¹ (root mean square). So small a cell describes the lowest band poorly, and overstates a localised mode's participation ratio.", "columns": ["per cent of the modes", "their mean diffusivity in mm²/s", "per cent of the conductivity at 300 K", "their mean participation ratio at Γ", "per cent of the infrared intensity at Γ, by the Born charges of every cell"], "by_wavenumber_per_cm": {"0 to 20": [1.2, 0.78, 7.3, 0.41, 0.1], "20 to 40": [6.5, 0.351, 18.2, 0.44, 0.5], "40 to 60": [8.9, 0.254, 18.1, 0.46, 1.1], "60 to 80": [11.2, 0.196, 17.4, 0.47, 2.5], "80 to 100": [10.6, 0.159, 13.3, 0.49, 3.0], "100 to 120": [7.8, 0.127, 7.8, 0.45, 3.4], "120 to 140": [5.4, 0.081, 3.4, 0.35, 2.8], "140 to 160": [3.3, 0.039, 1.0, 0.19, 4.3], "160 to 180": [5.0, 0.034, 1.3, 0.16, 6.4], "180 to 200": [6.6, 0.037, 1.9, 0.2, 8.4], "200 to 220": [6.3, 0.039, 1.8, 0.21, 10.9], "220 to 240": [4.8, 0.045, 1.6, 0.18, 14.2], "240 to 260": [5.8, 0.058, 2.4, 0.21, 15.3], "260 to 280": [5.9, 0.055, 2.3, 0.21, 11.7], "280 to 300": [5.4, 0.039, 1.4, 0.16, 7.7], "300 to 320": [4.3, 0.029, 0.8, 0.11, 6.7], "320 to 340": [0.8, 0.014, 0.1, 0.06, 1.0]}}, "dielectric_response": {"method": "Perturbation theory in r²SCAN+rVV10 by our DFT code, on one shifted k-point, with the ions' part from the harmonic modes at Γ. One soft mode can dominate that part in a cell, so these are medians over every cell.", "known_error": "These weren't checked against measurements, and defect levels in a quenched cell's gap can inflate them. In 99 chalcogenide cells the electronic constant was a median 6% above that of a method in VASP, and the static one 9%.", "electronic_dielectric_constant": 6.95, "static_dielectric_constant": 11.5, "mean_born_charges_e": {"Ga": 2.41, "Ge": 2.38, "Se": -1.45}}, "run_times": ["r²SCAN+rVV10 relaxation, perturbation theory with a field and Allen–Feldman sums in our DFT code, 6 runs (96 to 102 atoms): 2,513 to 3,863 s each on 16 vCPUs (AMD EPYC)."]}